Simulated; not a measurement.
{"formula": "Rb2NpSbTe4", "space_group": "P2/m", "property": "Mössbauer parameters", "of": {"nucleus": "237Np"}, "method": {"name": "r²SCAN+rVV10", "program": "dft", "known_error": "In our tests its isomer shifts missed 6 measured ones by 6 mm/s on average, of a range of 92."}, "notes": ["The parameters are for atoms at rest. They are calculated with harder PAW data than usual. Velocities are for the γ ray of 59.54 keV. The coupling is eQVzz, for the ground level's tabulated quadrupole moment Q of +3886 mb (Stone, IAEA, INDC(NDS)-0833, 2021).", "The isomer shift is against NpAl₂, from the density at the nucleus by a straight line that is fitted to the measured shifts of 6 sites. So few sites, of which only one is in a metal, make the known error itself unsure. The one of Np(VI) was missed by 16 mm/s when it was left out of the fit. We haven't compared this nucleus's calculated couplings with measured ones.", "Spin–orbit coupling is left out, which can move the gradients at and beside Np, Sb and Te. In our tests it moved some heavy elements' by next to nothing, and Bi's in Bi₂Se₃ by over half.", "The gradients are those of the magnetic state, whose order, uneven filling of the orbitals or slight distortion can give a site a gradient or an asymmetry that the structure's symmetry forbids.", "The remaining notes are on the crystal's structure and ground state.", "A partly filled 5f shell has several states in r²SCAN, and a calculation can end in one that is up to 0.1 eV per atom above the lowest, with another gap and another ranking of the magnetic orders.", "The ground state's moments on neptunium are the spins alone, without the orbital moments that spin–orbit coupling brings. The real moments on neptunium, and their order, may be quite different, or they may vanish.", "With moments on an open 5f shell, the gap in r²SCAN+rVV10 was typically one to two thirds of HSE06's in our tests, both without spin–orbit coupling, which may narrow them.", "With spin–orbit coupling a gap in r²SCAN+rVV10 is usually too narrow, so it needn't be nearer the real one than the gap without.", "r²SCAN+rVV10 can choose the wrong magnetic order, or give one to a crystal that really has none."], "values": {"sites": {"Np": {"isomer_shift_mm_per_s": 23, "quadrupole_coupling_mm_per_s": null}}}, "structure": {"cell": {"a": 7.909, "b": 4.545, "c": 8.836, "beta": 107.16}, "sites": [["Rb", "1a", 0, 0, 0], ["Rb", "1e", 0.5, 0.5, 0], ["Np", "1f", 0, 0.5, 0.5], ["Sb", "1g", 0.5, 0, 0.5], ["Te", "2m", 0.2404, 0, 0.7053], ["Te", "2n", 0.2712, 0.5, 0.2987]], "relaxed_in": "r²SCAN+rVV10", "starting_structure": "a calculated one from the Alexandria database"}, "ground_state": {"method": "r²SCAN+rVV10", "program": "dft", "energy_above_hull_meV_per_atom": 10, "magnetic_order": "antiferromagnetic"}, "notes_on_the_results": {"notes": ["At Np the calculation gives a quadrupole coupling eQVzz of +7.24 mm/s, from Vzz = +3.70 along c and η = 0.68, with Vzz in 10²¹ V/m².", "No quadrupole coupling is given as a value, since the f shell may be partly filled, and this calculation can't be relied on for which of its orbitals are filled.", "No hyperfine field is given, since at Np it usually comes mostly from the 5f electrons' orbital moment, which needs spin–orbit coupling."]}, "run_times": {"this_property": ["r²SCAN+rVV10 single point with electric field gradients (16 atoms, 72 k-points, spin-polarised, 800 eV cutoff): 7.8 min on 16 vCPUs (Intel Xeon)."]}}